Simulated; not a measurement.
{"material": "amorphous Ba₀.₇Nb₀.₃O₁.₄₅ on GaN", "family": "amorphous insulators on GaN and silicon carbide", "design": {"channel": "GaN", "host": "Ba", "guest": "Nb", "share": 0.3, "nitrogen": 0}, "what": "one periodic stack of amorphous Ba₀.₇Nb₀.₃O₁.₄₅ and GaN(0001), with two interfaces", "formula": "Ba28Ga120Nb12H18N120O67", "method": "Quenched from the melt with the learned potential PET-MAD, and partly relaxed in r²SCAN with the channel's inner planes held. The barriers use this stack's line-up, HSE06 edges for the channel, and dielectric-dependent PBE0 edges for the vibrating glass. The channel is two mirrored halves, whose backs are capped with hydrogen and face each other across a gap.", "check_against_measurements": {"summary": "Barriers for holes were compared with 18 photoemission values from three groups, mostly of simple oxides on GaN. A change of insulator within one group's values was 0.63 eV off, against 1.03 eV for predicting no change, but among the metal oxides alone it was hardly better than predicting no change. Barriers for electrons failed the same check (1.6 eV off, no better than no change), and oxynitrides, the interface's own dipole and the other properties are unchecked.", "properties": {"barrier for holes": {"bar": "missed, with an error in a change of 0.63 eV, where 0.5 was allowed and predicting no change gives 1.03", "least_change_taken_as_resolved": "0.65 eV"}}, "failed": {"barrier for electrons": "an error in a change of 1.63 eV, against a bar of 0.50 and 1.60 for predicting no change"}}, "known_limit": "Against 12 measured cases on GaN and SiC, ten of this method's conduction edges were within about 0.8 eV, as often high as low. MgO's was about 3 eV too low, and that of an oxide of Al and Ti 1.5 eV too high. So a change in the barrier for electrons between insulators was no better than predicting none.", "caveats": ["By our own rule, a cell is partly crystallised if its cations' strongest Bragg peak is over half a perfect crystal's. Glassy ones have 0.15 to 0.4 of it, and some lie between.", "The hybrid's gaps of these glasses can miss those of real films by about 2 eV either way. Silica's is 9.9 eV against a measured 8.9 (Afanas'ev and Stesmans, 2000), and MgO's barriers on GaN are 2.3 eV for holes and 0.1 for electrons, against a measured 1.2 and 2.8 (Supardan and colleagues, 2019)."], "quench_ps": 13.8, "partly_crystallised": false, "strongest_bragg_peak_of_the_cations": 0.229, "barriers_ev": {"electrons": 2.13, "holes": -0.208}, "r2scan_gap_at_one_k_point_ev": 1.261, "largest_force_left_ev_angstrom": 0.154, "structure_from_learned_potential": {"lattice_angstrom": [[9.567, 5.524, 0.0], [-9.567, 5.524, 0.0], [0.0, 0.0, 52.45]], "sites_fractional": [["Ga", 0.0046, 0.5005, 0.5383], ["Ga", 0.1745, 0.8323, 0.5346], ["Ga", 0.9831, 0.9803, 0.5331], ["Ga", 0.1645, 0.3289, 0.5374], ["Ga", 0.3403, 0.6671, 0.5285], ["Ga", 0.3371, 0.1695, 0.535], ["Ga", 0.503, 0.5132, 0.5367], ["Ga", 0.6955, 0.8395, 0.5356], ["Ga", 0.5045, 0.0, 0.5357], ["Ga", 0.6655, 0.3379, 0.5267], ["Ga", 0.8216, 0.6567, 0.5382], ["Ga", 0.8367, 0.1674, 0.5362], ["N", 0.171, 0.6648, 0.5227], ["N", 0.3383, 0.002, 0.5224], ["N", 0.1615, 0.1563, 0.5246], ["N", 0.3313, 0.4952, 0.5225], ["N", 0.5134, 0.8346, 0.5246], ["N", 0.4984, 0.3421, 0.5229], ["N", 0.6691, 0.6669, 0.5218], ["N", 0.8358, 0.0091, 0.5199], ["N", 0.6672, 0.169, 0.5229], ["N", 0.8385, 0.5008, 0.5227], ["N", 0.0002, 0.82, 0.5238], ["N", 0.0021, 0.3353, 0.5238], ["Ga", 0.1651, 0.6658, 0.485], ["Ga", 0.3338, 0.0003, 0.4855], ["Ga", 0.1651, 0.1652, 0.4863], ["Ga", 0.3327, 0.497, 0.485], ["Ga", 0.5042, 0.8354, 0.4855], ["Ga", 0.4975, 0.3347, 0.4848], ["Ga", 0.6674, 0.6667, 0.4854], ["Ga", 0.8334, 0.0014, 0.4841], ["Ga", 0.6677, 0.165, 0.485], ["Ga", 0.8373, 0.5035, 0.4852], ["Ga", 0.9996, 0.8308, 0.486], ["Ga", 0.0002, 0.3337, 0.4866], ["N", 0.0, 0.5, 0.4732], ["N", 0.1667, 0.8333, 0.4732], ["N", 0.0, 0.0, 0.4732], ["N", 0.1667, 0.3333, 0.4732], ["N", 0.3333, 0.6667, 0.4732], ["N", 0.3333, 0.1667, 0.4732], ["N", 0.5, 0.5, 0.4732], ["N", 0.6667, 0.8333, 0.4732], ["N", 0.5, 0.0, 0.4732], ["N", 0.6667, 0.3333, 0.4732], ["N", 0.8333, 0.6667, 0.4732], ["N", 0.8333, 0.1667, 0.4732], ["Ga", 0.0, 0.5, 0.4359], ["Ga", 0.1667, 0.8333, 0.4359], ["Ga", 0.0, 0.0, 0.4359], ["Ga", 0.1667, 0.3333, 0.4359], ["Ga", 0.3333, 0.6667, 0.4359], ["Ga", 0.3333, 0.1667, 0.4359], ["Ga", 0.5, 0.5, 0.4359], ["Ga", 0.6667, 0.8333, 0.4359], ["Ga", 0.5, 0.0, 0.4359], ["Ga", 0.6667, 0.3333, 0.4359], ["Ga", 0.8333, 0.6667, 0.4359], ["Ga", 0.8333, 0.1667, 0.4359], ["N", 0.1667, 0.6667, 0.4237], ["N", 0.3333, 1.0, 0.4237], ["N", 0.1667, 0.1667, 0.4237], ["N", 0.3333, 0.5, 0.4237], ["N", 0.5, 0.8333, 0.4237], ["N", 0.5, 0.3333, 0.4237], ["N", 0.6667, 0.6667, 0.4237], ["N", 0.8333, 1.0, 0.4237], ["N", 0.6667, 0.1667, 0.4237], ["N", 0.8333, 0.5, 0.4237], ["N", 0.0, 0.8333, 0.4237], ["N", 1.0, 0.3333, 0.4237], ["Ga", 0.1667, 0.6667, 0.3864], ["Ga", 0.3333, 1.0, 0.3864], ["Ga", 0.1667, 0.1667, 0.3864], ["Ga", 0.3333, 0.5, 0.3864], ["Ga", 0.5, 0.8333, 0.3864], ["Ga", 0.5, 0.3333, 0.3864], ["Ga", 0.6667, 0.6667, 0.3864], ["Ga", 0.8333, 1.0, 0.3864], ["Ga", 0.6667, 0.1667, 0.3864], ["Ga", 0.8333, 0.5, 0.3864], ["Ga", 0.0, 0.8333, 0.3864], ["Ga", 1.0, 0.3333, 0.3864], ["N", 0.0, 0.5, 0.3742], ["N", 0.1667, 0.8333, 0.3742], ["N", 0.0, 0.0, 0.3742], ["N", 0.1667, 0.3333, 0.3742], ["N", 0.3333, 0.6667, 0.3742], ["N", 0.3333, 0.1667, 0.3742], ["N", 0.5, 0.5, 0.3742], ["N", 0.6667, 0.8333, 0.3742], ["N", 0.5, 0.0, 0.3742], ["N", 0.6667, 0.3333, 0.3742], ["N", 0.8333, 0.6667, 0.3742], ["N", 0.8333, 0.1667, 0.3742], ["Ga", 0.0, 0.5, 0.3369], ["Ga", 0.1667, 0.8333, 0.3369], ["Ga", 0.0, 0.0, 0.3369], ["Ga", 0.1667, 0.3333, 0.3369], ["Ga", 0.3333, 0.6667, 0.3369], ["Ga", 0.3333, 0.1667, 0.3369], ["Ga", 0.5, 0.5, 0.3369], ["Ga", 0.6667, 0.8333, 0.3369], ["Ga", 0.5, 0.0, 0.3369], ["Ga", 0.6667, 0.3333, 0.3369], ["Ga", 0.8333, 0.6667, 0.3369], ["Ga", 0.8333, 0.1667, 0.3369], ["N", 0.1667, 0.6667, 0.3247], ["N", 0.3333, 1.0, 0.3247], ["N", 0.1667, 0.1667, 0.3247], ["N", 0.3333, 0.5, 0.3247], ["N", 0.5, 0.8333, 0.3247], ["N", 0.5, 0.3333, 0.3247], ["N", 0.6667, 0.6667, 0.3247], ["N", 0.8333, 1.0, 0.3247], ["N", 0.6667, 0.1667, 0.3247], ["N", 0.8333, 0.5, 0.3247], ["N", 0.0, 0.8333, 0.3247], ["N", 1.0, 0.3333, 0.3247], ["H", 0.3333, 1.0, 0.3052], ["H", 0.1667, 0.1667, 0.3052], ["H", 0.3333, 0.5, 0.3052], ["H", 0.5, 0.8333, 0.3052], ["H", 0.6667, 0.6667, 0.3052], ["H", 0.6667, 0.1667, 0.3052], ["H", 0.8333, 0.5, 0.3052], ["H", 0.0, 0.8333, 0.3052], ["H", 1.0, 0.3333, 0.3052], ["Ga", 0.9922, 0.4954, 0.0083], ["Ga", 0.1861, 0.837, 0.0024], ["Ga", 0.0047, 0.0075, 0.9992], ["Ga", 0.1704, 0.3455, 0.9962], ["Ga", 0.3335, 0.6823, 0.0021], ["Ga", 0.3293, 0.1647, 0.9986], ["Ga", 0.5037, 0.5055, 0.9985], ["Ga", 0.6712, 0.8395, 0.0011], ["Ga", 0.4835, 0.9836, 0.001], ["Ga", 0.6597, 0.3318, 0.9975], ["Ga", 0.8366, 0.6745, 0.9996], ["Ga", 0.8266, 0.1622, 0.9998], ["N", 0.1584, 0.6602, 0.0145], ["N", 0.3355, 0.0077, 0.0146], ["N", 0.1674, 0.1769, 0.0109], ["N", 0.3364, 0.5111, 0.0108], ["N", 0.5056, 0.8346, 0.0145], ["N", 0.4969, 0.3341, 0.0112], ["N", 0.6709, 0.6719, 0.0123], ["N", 0.8387, 0.0037, 0.0131], ["N", 0.6565, 0.1618, 0.01], ["N", 0.827, 0.5001, 0.012], ["N", 0.0116, 0.839, 0.0103], ["N", 0.9965, 0.3305, 0.0119], ["Ga", 0.1673, 0.6672, 0.0516], ["Ga", 0.3345, 0.0024, 0.0507], ["Ga", 0.1672, 0.1683, 0.0484], ["Ga", 0.334, 0.5008, 0.0486], ["Ga", 0.5015, 0.834, 0.0508], ["Ga", 0.499, 0.333, 0.0485], ["Ga", 0.6662, 0.667, 0.0493], ["Ga", 0.8342, 0.0002, 0.0497], ["Ga", 0.6649, 0.1662, 0.0485], ["Ga", 0.8296, 0.4998, 0.0501], ["Ga", 0.0015, 0.8348, 0.0489], ["Ga", 0.0005, 0.3301, 0.0499], ["N", 0.0, 0.5, 0.0617], ["N", 0.1667, 0.8333, 0.0617], ["N", 0.0, 0.0, 0.0617], ["N", 0.1667, 0.3333, 0.0617], ["N", 0.3333, 0.6667, 0.0617], ["N", 0.3333, 0.1667, 0.0617], ["N", 0.5, 0.5, 0.0617], ["N", 0.6667, 0.8333, 0.0617], ["N", 0.5, 0.0, 0.0617], ["N", 0.6667, 0.3333, 0.0617], ["N", 0.8333, 0.6667, 0.0617], ["N", 0.8333, 0.1667, 0.0617], ["Ga", 0.0, 0.5, 0.099], ["Ga", 0.1667, 0.8333, 0.099], ["Ga", 0.0, 0.0, 0.099], ["Ga", 0.1667, 0.3333, 0.099], ["Ga", 0.3333, 0.6667, 0.099], ["Ga", 0.3333, 0.1667, 0.099], ["Ga", 0.5, 0.5, 0.099], ["Ga", 0.6667, 0.8333, 0.099], ["Ga", 0.5, 0.0, 0.099], ["Ga", 0.6667, 0.3333, 0.099], ["Ga", 0.8333, 0.6667, 0.099], ["Ga", 0.8333, 0.1667, 0.099], ["N", 0.1667, 0.6667, 0.1112], ["N", 0.3333, 1.0, 0.1112], ["N", 0.1667, 0.1667, 0.1112], ["N", 0.3333, 0.5, 0.1112], ["N", 0.5, 0.8333, 0.1112], ["N", 0.5, 0.3333, 0.1112], ["N", 0.6667, 0.6667, 0.1112], ["N", 0.8333, 1.0, 0.1112], ["N", 0.6667, 0.1667, 0.1112], ["N", 0.8333, 0.5, 0.1112], ["N", 0.0, 0.8333, 0.1112], ["N", 1.0, 0.3333, 0.1112], ["Ga", 0.1667, 0.6667, 0.1486], ["Ga", 0.3333, 1.0, 0.1486], ["Ga", 0.1667, 0.1667, 0.1486], ["Ga", 0.3333, 0.5, 0.1486], ["Ga", 0.5, 0.8333, 0.1486], ["Ga", 0.5, 0.3333, 0.1486], ["Ga", 0.6667, 0.6667, 0.1486], ["Ga", 0.8333, 1.0, 0.1486], ["Ga", 0.6667, 0.1667, 0.1486], ["Ga", 0.8333, 0.5, 0.1486], ["Ga", 0.0, 0.8333, 0.1486], ["Ga", 1.0, 0.3333, 0.1486], ["N", 0.0, 0.5, 0.1608], ["N", 0.1667, 0.8333, 0.1608], ["N", 0.0, 0.0, 0.1608], ["N", 0.1667, 0.3333, 0.1608], ["N", 0.3333, 0.6667, 0.1608], ["N", 0.3333, 0.1667, 0.1608], ["N", 0.5, 0.5, 0.1608], ["N", 0.6667, 0.8333, 0.1608], ["N", 0.5, 0.0, 0.1608], ["N", 0.6667, 0.3333, 0.1608], ["N", 0.8333, 0.6667, 0.1608], ["N", 0.8333, 0.1667, 0.1608], ["Ga", 0.0, 0.5, 0.1981], ["Ga", 0.1667, 0.8333, 0.1981], ["Ga", 0.0, 0.0, 0.1981], ["Ga", 0.1667, 0.3333, 0.1981], ["Ga", 0.3333, 0.6667, 0.1981], ["Ga", 0.3333, 0.1667, 0.1981], ["Ga", 0.5, 0.5, 0.1981], ["Ga", 0.6667, 0.8333, 0.1981], ["Ga", 0.5, 0.0, 0.1981], ["Ga", 0.6667, 0.3333, 0.1981], ["Ga", 0.8333, 0.6667, 0.1981], ["Ga", 0.8333, 0.1667, 0.1981], ["N", 0.1667, 0.6667, 0.2103], ["N", 0.3333, 1.0, 0.2103], ["N", 0.1667, 0.1667, 0.2103], ["N", 0.3333, 0.5, 0.2103], ["N", 0.5, 0.8333, 0.2103], ["N", 0.5, 0.3333, 0.2103], ["N", 0.6667, 0.6667, 0.2103], ["N", 0.8333, 1.0, 0.2103], ["N", 0.6667, 0.1667, 0.2103], ["N", 0.8333, 0.5, 0.2103], ["N", 0.0, 0.8333, 0.2103], ["N", 1.0, 0.3333, 0.2103], ["H", 0.3333, 1.0, 0.2297], ["H", 0.1667, 0.1667, 0.2297], ["H", 0.3333, 0.5, 0.2297], ["H", 0.5, 0.8333, 0.2297], ["H", 0.6667, 0.6667, 0.2297], ["H", 0.6667, 0.1667, 0.2297], ["H", 0.8333, 0.5, 0.2297], ["H", 0.0, 0.8333, 0.2297], ["H", 1.0, 0.3333, 0.2297], ["O", 0.8666, 0.5493, 0.9236], ["Nb", 0.3388, 0.0148, 0.5865], ["O", 0.9493, 0.3011, 0.8143], ["O", 0.1379, 0.0641, 0.7955], ["O", 0.8455, 0.4875, 0.7058], ["O", 0.9433, 0.5697, 0.8024], ["O", 0.9217, 0.1519, 0.921], ["Ba", 0.1441, 0.9173, 0.8644], ["Ba", 0.889, 0.0195, 0.8083], ["O", 0.5066, 0.585, 0.5689], ["Ba", 0.5772, 0.1622, 0.8277], ["Nb", 0.6708, 0.4829, 0.7112], ["Ba", 0.7337, 0.8261, 0.7313], ["O", 0.2983, 0.1108, 0.9656], ["O", 0.0078, 0.4286, 0.7589], ["O", 0.2254, 0.2514, 0.8432], ["O", 0.2214, 0.0588, 0.6623], ["O", 0.4332, 0.0455, 0.617], ["O", 0.409, 0.7472, 0.6319], ["O", 0.8492, 0.8753, 0.56], ["O", 0.2629, 0.6459, 0.7147], ["Ba", 0.9675, 0.9082, 0.6668], ["O", 0.8733, 0.3328, 0.6325], ["Ba", 0.0706, 0.7059, 0.7279], ["O", 0.9771, 0.9982, 0.9635], ["O", 0.7238, 0.303, 0.7823], ["O", 0.643, 0.4326, 0.6152], ["Nb", 0.8356, 0.0124, 0.9457], ["Ba", 0.0025, 0.1034, 0.5921], ["O", 0.5993, 0.2894, 0.7234], ["Ba", 0.7557, 0.3209, 0.5879], ["O", 0.7537, 0.6697, 0.6927], ["Nb", 0.6078, 0.5656, 0.599], ["O", 0.1405, 0.455, 0.8895], ["O", 0.3436, 0.6706, 0.7961], ["O", 0.0219, 0.7284, 0.6447], ["O", 0.3283, 0.8264, 0.979], ["Ba", 0.699, 0.7373, 0.8805], ["Nb", 0.2515, 0.6491, 0.8864], ["Ba", 0.4775, 0.1154, 0.7603], ["Ba", 0.2632, 0.4607, 0.7522], ["O", 0.2114, 0.8364, 0.5693], ["O", 0.7229, 0.7302, 0.6158], ["O", 0.2885, 0.3662, 0.796], ["O", 0.3591, 0.9356, 0.7076], ["O", 0.9087, 0.9224, 0.855], ["O", 0.839, 0.6864, 0.9646], ["Nb", 0.29, 0.2133, 0.8131], ["Nb", 0.42, 0.8188, 0.7226], ["O", 0.5541, 0.8284, 0.699], ["O", 0.6062, 0.5365, 0.9171], ["Ba", 0.0381, 0.1551, 0.8801], ["O", 0.7451, 0.8713, 0.9206], ["O", 0.8304, 0.1645, 0.9651], ["O", 0.4903, 0.3026, 0.8064], ["Ba", 0.1242, 0.8848, 0.9394], ["Nb", 0.7214, 0.5304, 0.943], ["Ba", 0.3469, 0.243, 0.6305], ["Ba", 0.1986, 0.8161, 0.7997], ["O", 0.0021, 0.517, 0.5726], ["O", 0.1754, 0.0054, 0.601], ["O", 0.6572, 0.5599, 0.7423], ["O", 0.5273, 0.5135, 0.9643], ["Nb", 0.9471, 0.2331, 0.6485], ["O", 0.817, 0.141, 0.5703], ["O", 0.4729, 0.6965, 0.7484], ["Ba", 0.2857, 0.8576, 0.6559], ["O", 0.6646, 0.8819, 0.9675], ["O", 0.3245, 0.831, 0.7575], ["O", 0.9403, 0.0594, 0.7578], ["O", 0.322, 0.06, 0.8304], ["O", 0.9387, 0.2373, 0.6834], ["Ba", 0.2181, 0.4789, 0.8297], ["O", 0.4972, 0.9956, 0.5703], ["O", 0.1751, 0.3259, 0.5714], ["O", 0.8501, 0.0488, 0.6371], ["Ba", 0.9823, 0.7354, 0.5963], ["O", 0.6565, 0.8007, 0.7903], ["Ba", 0.6677, 0.5472, 0.7888], ["Ba", 0.488, 0.6921, 0.9387], ["O", 0.4451, 0.5037, 0.6187], ["O", 0.3949, 0.1856, 0.5691], ["Ba", 0.8182, 0.5092, 0.6555], ["O", 0.4369, 0.6874, 0.8865], ["Ba", 0.9808, 0.3922, 0.936], ["Nb", 0.4998, 0.8144, 0.7789], ["O", 0.1244, 0.2997, 0.6344], ["O", 0.2226, 0.7333, 0.914], ["Ba", 0.8122, 0.2465, 0.7242], ["O", 0.7481, 0.5692, 0.5697], ["O", 0.2102, 0.7092, 0.856], ["O", 0.6851, 0.3682, 0.9627], ["O", 0.5254, 0.4167, 0.6859], ["Ba", 0.233, 0.5272, 0.6019], ["Ba", 0.6085, 0.916, 0.6068], ["Ba", 0.3389, 0.161, 0.7022], ["O", 0.1689, 0.0543, 0.9044], ["Ba", 0.521, 0.647, 0.664], ["O", 0.5915, 0.9621, 0.747], ["Ba", 0.3204, 0.2904, 0.9356], ["Nb", 0.0818, 0.0176, 0.7527], ["O", 0.2639, 0.1703, 0.7487], ["Nb", 0.9113, 0.4011, 0.7896], ["O", 0.1814, 0.386, 0.9625], ["O", 0.5154, 0.9699, 0.7987], ["O", 0.0346, 0.8385, 0.7654], ["O", 0.0519, 0.9557, 0.7184]]}, "structure_after_r2scan": {"lattice_angstrom": [[9.567, 5.524, 0.0], [-9.567, 5.524, 0.0], [0.0, 0.0, 52.45]], "sites_fractional": [["Ga", 0.0023, 0.4983, 0.5382], ["Ga", 0.1736, 0.8305, 0.5349], ["Ga", 0.9826, 0.9787, 0.5335], ["Ga", 0.1626, 0.3271, 0.5374], ["Ga", 0.3398, 0.6655, 0.5295], ["Ga", 0.3362, 0.1675, 0.5353], ["Ga", 0.5017, 0.5117, 0.5366], ["Ga", 0.694, 0.8381, 0.5359], ["Ga", 0.5032, 0.9992, 0.5361], ["Ga", 0.6654, 0.339, 0.528], ["Ga", 0.819, 0.6548, 0.5382], ["Ga", 0.8353, 0.1647, 0.5361], ["N", 0.1706, 0.6634, 0.5228], ["N", 0.3373, 0.0003, 0.5225], ["N", 0.1609, 0.1547, 0.5246], ["N", 0.3299, 0.4938, 0.5225], ["N", 0.5123, 0.8338, 0.5246], ["N", 0.4974, 0.3405, 0.5229], ["N", 0.6676, 0.666, 0.5217], ["N", 0.8354, 0.0065, 0.5199], ["N", 0.6661, 0.1689, 0.5232], ["N", 0.838, 0.5006, 0.5224], ["N", 0.9995, 0.8187, 0.5238], ["N", 0.0004, 0.3334, 0.5235], ["Ga", 0.1652, 0.6656, 0.4854], ["Ga", 0.3336, 0.0001, 0.4857], ["Ga", 0.1649, 0.1648, 0.4866], ["Ga", 0.3324, 0.4971, 0.4853], ["Ga", 0.504, 0.8351, 0.4859], ["Ga", 0.4977, 0.3346, 0.4851], ["Ga", 0.6674, 0.6668, 0.4855], ["Ga", 0.8334, 0.0012, 0.4843], ["Ga", 0.6674, 0.1655, 0.4854], ["Ga", 0.8368, 0.5029, 0.4854], ["Ga", 0.9994, 0.8304, 0.4862], ["Ga", 0.0001, 0.3336, 0.4867], ["N", 0.0, 0.5, 0.4732], ["N", 0.1667, 0.8333, 0.4732], ["N", 0.0, 0.0, 0.4732], ["N", 0.1667, 0.3333, 0.4732], ["N", 0.3333, 0.6667, 0.4732], ["N", 0.3333, 0.1667, 0.4732], ["N", 0.5, 0.5, 0.4732], ["N", 0.6667, 0.8333, 0.4732], ["N", 0.5, 0.0, 0.4732], ["N", 0.6667, 0.3333, 0.4732], ["N", 0.8333, 0.6667, 0.4732], ["N", 0.8333, 0.1667, 0.4732], ["Ga", 0.0, 0.5, 0.4359], ["Ga", 0.1667, 0.8333, 0.4359], ["Ga", 0.0, 0.0, 0.4359], ["Ga", 0.1667, 0.3333, 0.4359], ["Ga", 0.3333, 0.6667, 0.4359], ["Ga", 0.3333, 0.1667, 0.4359], ["Ga", 0.5, 0.5, 0.4359], ["Ga", 0.6667, 0.8333, 0.4359], ["Ga", 0.5, 0.0, 0.4359], ["Ga", 0.6667, 0.3333, 0.4359], ["Ga", 0.8333, 0.6667, 0.4359], ["Ga", 0.8333, 0.1667, 0.4359], ["N", 0.1667, 0.6667, 0.4237], ["N", 0.3333, 1.0, 0.4237], ["N", 0.1667, 0.1667, 0.4237], ["N", 0.3333, 0.5, 0.4237], ["N", 0.5, 0.8333, 0.4237], ["N", 0.5, 0.3333, 0.4237], ["N", 0.6667, 0.6667, 0.4237], ["N", 0.8333, 1.0, 0.4237], ["N", 0.6667, 0.1667, 0.4237], ["N", 0.8333, 0.5, 0.4237], ["N", 0.0, 0.8333, 0.4237], ["N", 1.0, 0.3333, 0.4237], ["Ga", 0.1667, 0.6667, 0.3864], ["Ga", 0.3333, 1.0, 0.3864], ["Ga", 0.1667, 0.1667, 0.3864], ["Ga", 0.3333, 0.5, 0.3864], ["Ga", 0.5, 0.8333, 0.3864], ["Ga", 0.5, 0.3333, 0.3864], ["Ga", 0.6667, 0.6667, 0.3864], ["Ga", 0.8333, 1.0, 0.3864], ["Ga", 0.6667, 0.1667, 0.3864], ["Ga", 0.8333, 0.5, 0.3864], ["Ga", 0.0, 0.8333, 0.3864], ["Ga", 1.0, 0.3333, 0.3864], ["N", 0.0, 0.5, 0.3742], ["N", 0.1667, 0.8333, 0.3742], ["N", 0.0, 0.0, 0.3742], ["N", 0.1667, 0.3333, 0.3742], ["N", 0.3333, 0.6667, 0.3742], ["N", 0.3333, 0.1667, 0.3742], ["N", 0.5, 0.5, 0.3742], ["N", 0.6667, 0.8333, 0.3742], ["N", 0.5, 0.0, 0.3742], ["N", 0.6667, 0.3333, 0.3742], ["N", 0.8333, 0.6667, 0.3742], ["N", 0.8333, 0.1667, 0.3742], ["Ga", 0.0, 0.5, 0.3369], ["Ga", 0.1667, 0.8333, 0.3369], ["Ga", 0.0, 0.0, 0.3369], ["Ga", 0.1667, 0.3333, 0.3369], ["Ga", 0.3333, 0.6667, 0.3369], ["Ga", 0.3333, 0.1667, 0.3369], ["Ga", 0.5, 0.5, 0.3369], ["Ga", 0.6667, 0.8333, 0.3369], ["Ga", 0.5, 0.0, 0.3369], ["Ga", 0.6667, 0.3333, 0.3369], ["Ga", 0.8333, 0.6667, 0.3369], ["Ga", 0.8333, 0.1667, 0.3369], ["N", 0.1667, 0.6667, 0.3247], ["N", 0.3333, 1.0, 0.3247], ["N", 0.1667, 0.1667, 0.3247], ["N", 0.3333, 0.5, 0.3247], ["N", 0.5, 0.8333, 0.3247], ["N", 0.5, 0.3333, 0.3247], ["N", 0.6667, 0.6667, 0.3247], ["N", 0.8333, 1.0, 0.3247], ["N", 0.6667, 0.1667, 0.3247], ["N", 0.8333, 0.5, 0.3247], ["N", 0.0, 0.8333, 0.3247], ["N", 1.0, 0.3333, 0.3247], ["H", 0.3333, 1.0, 0.3052], ["H", 0.1667, 0.1667, 0.3052], ["H", 0.3333, 0.5, 0.3052], ["H", 0.5, 0.8333, 0.3052], ["H", 0.6667, 0.6667, 0.3052], ["H", 0.6667, 0.1667, 0.3052], ["H", 0.8333, 0.5, 0.3052], ["H", 0.0, 0.8333, 0.3052], ["H", 1.0, 0.3333, 0.3052], ["Ga", 0.9926, 0.4963, 0.008], ["Ga", 0.1864, 0.8389, 0.0016], ["Ga", 0.004, 0.006, 0.9985], ["Ga", 0.17, 0.3475, 0.9971], ["Ga", 0.3328, 0.682, 0.0018], ["Ga", 0.3273, 0.1618, 0.9981], ["Ga", 0.503, 0.5036, 0.9985], ["Ga", 0.6715, 0.8374, 0.0003], ["Ga", 0.4833, 0.9836, 0.0006], ["Ga", 0.6585, 0.3317, 0.9972], ["Ga", 0.8358, 0.6734, 0.9996], ["Ga", 0.8246, 0.1613, 0.9993], ["N", 0.1588, 0.6617, 0.0143], ["N", 0.336, 0.0068, 0.0146], ["N", 0.1662, 0.1764, 0.0107], ["N", 0.3371, 0.5119, 0.0112], ["N", 0.5068, 0.835, 0.0141], ["N", 0.4949, 0.3318, 0.0111], ["N", 0.6706, 0.6705, 0.0124], ["N", 0.838, 0.0036, 0.0126], ["N", 0.6563, 0.1621, 0.01], ["N", 0.8267, 0.4998, 0.0119], ["N", 0.0108, 0.8385, 0.0103], ["N", 0.994, 0.3295, 0.0119], ["Ga", 0.1674, 0.6676, 0.0513], ["Ga", 0.3345, 0.0023, 0.0506], ["Ga", 0.167, 0.1681, 0.0482], ["Ga", 0.3345, 0.5012, 0.0486], ["Ga", 0.5019, 0.8341, 0.0504], ["Ga", 0.4985, 0.3325, 0.0483], ["Ga", 0.6662, 0.6671, 0.0491], ["Ga", 0.8341, 0.0002, 0.0492], ["Ga", 0.6646, 0.166, 0.0483], ["Ga", 0.8293, 0.4998, 0.0499], ["Ga", 0.0016, 0.8347, 0.0486], ["Ga", 0.9999, 0.3298, 0.0497], ["N", 0.0, 0.5, 0.0617], ["N", 0.1667, 0.8333, 0.0617], ["N", 0.0, 0.0, 0.0617], ["N", 0.1667, 0.3333, 0.0617], ["N", 0.3333, 0.6667, 0.0617], ["N", 0.3333, 0.1667, 0.0617], ["N", 0.5, 0.5, 0.0617], ["N", 0.6667, 0.8333, 0.0617], ["N", 0.5, 0.0, 0.0617], ["N", 0.6667, 0.3333, 0.0617], ["N", 0.8333, 0.6667, 0.0617], ["N", 0.8333, 0.1667, 0.0617], ["Ga", 0.0, 0.5, 0.099], ["Ga", 0.1667, 0.8333, 0.099], ["Ga", 0.0, 0.0, 0.099], ["Ga", 0.1667, 0.3333, 0.099], ["Ga", 0.3333, 0.6667, 0.099], ["Ga", 0.3333, 0.1667, 0.099], ["Ga", 0.5, 0.5, 0.099], ["Ga", 0.6667, 0.8333, 0.099], ["Ga", 0.5, 0.0, 0.099], ["Ga", 0.6667, 0.3333, 0.099], ["Ga", 0.8333, 0.6667, 0.099], ["Ga", 0.8333, 0.1667, 0.099], ["N", 0.1667, 0.6667, 0.1112], ["N", 0.3333, 1.0, 0.1112], ["N", 0.1667, 0.1667, 0.1112], ["N", 0.3333, 0.5, 0.1112], ["N", 0.5, 0.8333, 0.1112], ["N", 0.5, 0.3333, 0.1112], ["N", 0.6667, 0.6667, 0.1112], ["N", 0.8333, 1.0, 0.1112], ["N", 0.6667, 0.1667, 0.1112], ["N", 0.8333, 0.5, 0.1112], ["N", 0.0, 0.8333, 0.1112], ["N", 1.0, 0.3333, 0.1112], ["Ga", 0.1667, 0.6667, 0.1486], ["Ga", 0.3333, 1.0, 0.1486], ["Ga", 0.1667, 0.1667, 0.1486], ["Ga", 0.3333, 0.5, 0.1486], ["Ga", 0.5, 0.8333, 0.1486], ["Ga", 0.5, 0.3333, 0.1486], ["Ga", 0.6667, 0.6667, 0.1486], ["Ga", 0.8333, 1.0, 0.1486], ["Ga", 0.6667, 0.1667, 0.1486], ["Ga", 0.8333, 0.5, 0.1486], ["Ga", 0.0, 0.8333, 0.1486], ["Ga", 1.0, 0.3333, 0.1486], ["N", 0.0, 0.5, 0.1608], ["N", 0.1667, 0.8333, 0.1608], ["N", 0.0, 0.0, 0.1608], ["N", 0.1667, 0.3333, 0.1608], ["N", 0.3333, 0.6667, 0.1608], ["N", 0.3333, 0.1667, 0.1608], ["N", 0.5, 0.5, 0.1608], ["N", 0.6667, 0.8333, 0.1608], ["N", 0.5, 0.0, 0.1608], ["N", 0.6667, 0.3333, 0.1608], ["N", 0.8333, 0.6667, 0.1608], ["N", 0.8333, 0.1667, 0.1608], ["Ga", 0.0, 0.5, 0.1981], ["Ga", 0.1667, 0.8333, 0.1981], ["Ga", 0.0, 0.0, 0.1981], ["Ga", 0.1667, 0.3333, 0.1981], ["Ga", 0.3333, 0.6667, 0.1981], ["Ga", 0.3333, 0.1667, 0.1981], ["Ga", 0.5, 0.5, 0.1981], ["Ga", 0.6667, 0.8333, 0.1981], ["Ga", 0.5, 0.0, 0.1981], ["Ga", 0.6667, 0.3333, 0.1981], ["Ga", 0.8333, 0.6667, 0.1981], ["Ga", 0.8333, 0.1667, 0.1981], ["N", 0.1667, 0.6667, 0.2103], ["N", 0.3333, 1.0, 0.2103], ["N", 0.1667, 0.1667, 0.2103], ["N", 0.3333, 0.5, 0.2103], ["N", 0.5, 0.8333, 0.2103], ["N", 0.5, 0.3333, 0.2103], ["N", 0.6667, 0.6667, 0.2103], ["N", 0.8333, 1.0, 0.2103], ["N", 0.6667, 0.1667, 0.2103], ["N", 0.8333, 0.5, 0.2103], ["N", 0.0, 0.8333, 0.2103], ["N", 1.0, 0.3333, 0.2103], ["H", 0.3333, 1.0, 0.2297], ["H", 0.1667, 0.1667, 0.2297], ["H", 0.3333, 0.5, 0.2297], ["H", 0.5, 0.8333, 0.2297], ["H", 0.6667, 0.6667, 0.2297], ["H", 0.6667, 0.1667, 0.2297], ["H", 0.8333, 0.5, 0.2297], ["H", 0.0, 0.8333, 0.2297], ["H", 1.0, 0.3333, 0.2297], ["O", 0.8493, 0.5398, 0.9229], ["Nb", 0.3329, 0.0097, 0.587], ["O", 0.9408, 0.2921, 0.8141], ["O", 0.0856, 0.0627, 0.7937], ["O", 0.8079, 0.447, 0.7047], ["O", 0.8631, 0.52, 0.8024], ["O", 0.9741, 0.1717, 0.926], ["Ba", 0.0892, 0.8908, 0.8619], ["Ba", 0.8317, 0.9941, 0.8056], ["O", 0.5009, 0.5816, 0.5685], ["Ba", 0.5175, 0.1016, 0.8289], ["Nb", 0.6353, 0.4428, 0.7103], ["Ba", 0.6892, 0.7835, 0.7311], ["O", 0.2806, 0.0928, 0.9661], ["O", 0.957, 0.4046, 0.7592], ["O", 0.1921, 0.2116, 0.8443], ["O", 0.1948, 0.0313, 0.6622], ["O", 0.4227, 0.0338, 0.6177], ["O", 0.3914, 0.7284, 0.6314], ["O", 0.8483, 0.871, 0.56], ["O", 0.2136, 0.5999, 0.7145], ["Ba", 0.9415, 0.8831, 0.6666], ["O", 0.8584, 0.3136, 0.633], ["Ba", 0.027, 0.6705, 0.7289], ["O", 0.9746, 0.992, 0.9632], ["O", 0.6847, 0.2209, 0.7845], ["O", 0.6293, 0.4149, 0.6141], ["Nb", 0.8386, 0.0186, 0.9452], ["Ba", 0.998, 0.0981, 0.5931], ["O", 0.561, 0.2522, 0.7241], ["Ba", 0.7502, 0.3076, 0.5883], ["O", 0.716, 0.6303, 0.6914], ["Nb", 0.5944, 0.5495, 0.5987], ["O", 0.113, 0.4302, 0.8875], ["O", 0.2881, 0.6205, 0.7955], ["O", 0.0042, 0.7084, 0.6439], ["O", 0.3299, 0.826, 0.9785], ["Ba", 0.6684, 0.7358, 0.8795], ["Nb", 0.2205, 0.6243, 0.8885], ["Ba", 0.4319, 0.0693, 0.7608], ["Ba", 0.2056, 0.4167, 0.7551], ["O", 0.2073, 0.8313, 0.5695], ["O", 0.7087, 0.7113, 0.616], ["O", 0.2931, 0.3571, 0.7989], ["O", 0.3152, 0.893, 0.7084], ["O", 0.86, 0.909, 0.8526], ["O", 0.8404, 0.6814, 0.9646], ["Nb", 0.2475, 0.176, 0.8126], ["Nb", 0.3707, 0.7705, 0.7228], ["O", 0.507, 0.7844, 0.699], ["O", 0.6126, 0.5636, 0.9177], ["Ba", 0.991, 0.1311, 0.8791], ["O", 0.7431, 0.9165, 0.9163], ["O", 0.8138, 0.1565, 0.9643], ["O", 0.4427, 0.2363, 0.8034], ["Ba", 0.1004, 0.8535, 0.9386], ["Nb", 0.7106, 0.5292, 0.9433], ["Ba", 0.3437, 0.2305, 0.6342], ["Ba", 0.1491, 0.7634, 0.7997], ["O", 0.9949, 0.5092, 0.5724], ["O", 0.1688, 0.9997, 0.6004], ["O", 0.6307, 0.5257, 0.7412], ["O", 0.5254, 0.5109, 0.9644], ["Nb", 0.9321, 0.2156, 0.6497], ["O", 0.8131, 0.1322, 0.5699], ["O", 0.4246, 0.6431, 0.7487], ["Ba", 0.2664, 0.8369, 0.6565], ["O", 0.6718, 0.8665, 0.9662], ["O", 0.2737, 0.7781, 0.7572], ["O", 0.8889, 0.0242, 0.7554], ["O", 0.2583, 0.007, 0.8266], ["O", 0.9113, 0.2099, 0.6843], ["Ba", 0.1929, 0.4488, 0.832], ["O", 0.4934, 0.9923, 0.5706], ["O", 0.1666, 0.3202, 0.5713], ["O", 0.8389, 0.0337, 0.6369], ["Ba", 0.9733, 0.7265, 0.5965], ["O", 0.6052, 0.7561, 0.7909], ["Ba", 0.581, 0.4941, 0.7879], ["Ba", 0.4719, 0.6824, 0.9394], ["O", 0.4295, 0.4843, 0.6174], ["O", 0.391, 0.1806, 0.5692], ["Ba", 0.7968, 0.4894, 0.6553], ["O", 0.4083, 0.6726, 0.8877], ["Ba", 0.9775, 0.3995, 0.9365], ["Nb", 0.4484, 0.7661, 0.7786], ["O", 0.1126, 0.2871, 0.6366], ["O", 0.1888, 0.6748, 0.9203], ["Ba", 0.7762, 0.2107, 0.7252], ["O", 0.7378, 0.5576, 0.5687], ["O", 0.1745, 0.6988, 0.861], ["O", 0.6797, 0.3649, 0.9627], ["O", 0.4908, 0.3735, 0.6841], ["Ba", 0.2174, 0.5133, 0.6033], ["Ba", 0.5937, 0.9016, 0.6082], ["Ba", 0.3026, 0.1259, 0.7034], ["O", 0.1209, 0.0127, 0.9041], ["Ba", 0.4894, 0.612, 0.6645], ["O", 0.5392, 0.9094, 0.748], ["Ba", 0.2447, 0.2419, 0.9352], ["Nb", 0.0411, 0.9951, 0.7517], ["O", 0.2177, 0.1551, 0.7476], ["Nb", 0.8634, 0.3633, 0.7906], ["O", 0.1775, 0.3968, 0.964], ["O", 0.4566, 0.9159, 0.7991], ["O", 0.0206, 0.8295, 0.7658], ["O", 0.0121, 0.925, 0.7179]]}, "definitions": "The barrier for holes is the channel's valence edge less the insulator's, and that for electrons is the insulator's conduction edge less the channel's. By our own rule, the glass's valence edge passes over one filled level for every 20 anions, which in oxides usually puts it 0.2 to 0.7 eV under the highest, and with nitrogen can put it further. Its conduction edge passes over up to as many empty levels that are spread over fewer than ten atoms.", "run_times": ["r²SCAN and HSE06 on the channel's crystal (4 atoms): 11 s on 16 vCPUs (Intel Xeon).", "melt, quench and vibrations of the glass with PET-MAD, 6 runs (98 atoms): 2,192 to 2,291 s each on 4 vCPUs (AMD EPYC).", "r²SCAN relaxation of the glass in the DFT code, 6 runs (98 atoms): 448 to 1,599 s each on 16 vCPUs (AMD EPYC, Intel Xeon).", "levels of the glass in the DFT code, once with HSE06 and twice with dielectric-dependent PBE0, 6 runs (98 atoms): 342 to 1,246 s each on 16 vCPUs (AMD EPYC, Intel Xeon).", "melt and quench of the insulator on the channel with PET-MAD, 10 runs (275 atoms): 850 to 1,820 s each on 16 vCPUs (AMD EPYC, Intel Xeon).", "r²SCAN relaxation of the stack in the DFT code, 10 runs (365 atoms): 582 to 1,491 s each on 16 vCPUs (Intel Xeon)."]}